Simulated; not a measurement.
{"formula": "MgAg4Al2", "space_group": "I4/mmm", "property": "relaxed structure and formation energy", "method": {"name": "r²SCAN", "program": "dft", "known_error": "On alloys and other crystals with few anions or none in our tests, it missed measured formation enthalpies by 0.05 eV per atom and volumes by 1.5% on average. Its competing phases and elements may have used any of our builds. Put on one zero, their energies agreed within 0.13 meV per atom in nine of ten, but about one magnetic run in fifty ended in another state."}, "notes": ["A learned potential took the relaxation's first steps, and DFT finished it. No distortion of lower symmetry was looked for, except any that an order of spins or orbitals brings, so the crystal may be unstable against one.", "The hull is built from a list of measured and predicted phases of these elements, in the same method. Most of those were relaxed by a learned potential and then loosely by DFT, which in a few left the potential's cell as it was.", "In our tests the cohesive energies of 22 transition metals missed by 0.4 eV per atom on average, and a compound carries its elements' errors in proportion.", "The states at the Fermi level are averaged over about 0.1 eV.", "The formation energy is relative to hcp Mg, fcc Ag and fcc Al.", "Our list of phases has no other structure of this formula, so none was compared."], "structure": {"cell": {"a": 6.573, "c": 5.835}, "sites": [["Mg", "2a", 0, 0, 0], ["Ag", "8f", 0.25, 0.25, 0.25], ["Al", "4c", 0, 0.5, 0]], "relaxed_in": "r²SCAN", "before_relaxation": {"source": "a calculated one from the Alexandria database", "space_group": "I4/mmm", "cell": {"a": 6.543, "c": 6.039}, "sites": [["Mg", "2a", 0, 0, 0], ["Ag", "8f", 0.25, 0.25, 0.25], ["Al", "4c", 0, 0.5, 0]]}}, "values": {"formation_energy_eV_per_atom": -0.02, "energy_above_hull_meV_per_atom": 95, "cohesive_energy_eV_per_atom": 2.93, "band_gap_eV": 0.0, "states_at_fermi_level_per_eV_per_atom": 0.24, "unenhanced_sommerfeld_coefficient_mJ_per_K2_per_mol_of_atoms": 0.56, "density_g_per_cm3": 6.72, "volume_Å3_per_atom": 18.01, "magnetic_order": "none", "dimensions_of_bonding": 3, "is_polar": false, "nearest_neighbours_Å": {"Ag–Al": 2.74, "Mg–Ag": 2.74}, "neighbours": {"Mg": "8 Ag at 2.74 Å [cube]", "Ag": "2 Mg at 2.74 Å, 4 Al at 2.74 Å and 6 Ag (2 at 2.92 and 4 at 3.29 Å)", "Al": "8 Ag at 2.74 Å and 2 Al at 2.92 Å"}, "shortest_distances_of_other_pairs_Å": {"Mg–Al": 3.29}, "lowest_mixture_of_other_formulas": [{"formula": "MgAg2Al", "space_group": "Fm-3m", "share_of_atoms": 0.571, "formation_energy_eV_per_atom": -0.158, "structure_is_from": "the Materials Project"}, {"formula": "Ag3Al", "space_group": "R3", "share_of_atoms": 0.286, "formation_energy_eV_per_atom": -0.064, "structure_is_from": "the Materials Project"}, {"formula": "AgAl", "space_group": "Pmmn", "share_of_atoms": 0.143, "formation_energy_eV_per_atom": -0.043, "structure_is_from": "Alexandria"}], "energy_above_that_mixture_meV_per_atom": 95}, "notes_on_the_results": {"notes": ["No lower state came from starting with parallel spins."]}, "run_times": {"relaxation_and_ground_state": ["The learned potential PET-MAD, first guess at the structure, which DFT may not use (7 atoms): 13 s on 4 vCPUs (AMD EPYC).", "r²SCAN single point, 5 runs (7 atoms): from 7 s (256 k-points, light settings) to 18 s (256 k-points, spin-polarised, light settings) on 4 vCPUs (Intel Xeon), summing to 57 s.", "r²SCAN relaxation (7 atoms, 7×7×7 k-mesh, 5 steps): 16 s on 4 vCPUs (Intel Xeon).", "r²SCAN relaxation (7 atoms, 9×9×9 k-mesh, 7 steps): 9 s on 16 vCPUs (Intel Xeon).", "r²SCAN single point with band energies (7 atoms, 7×7×7 k-mesh, bands at 163 k-points): 18 s on 4 vCPUs (Intel Xeon).", "Together these used 9.3 vCPU-minutes."]}}